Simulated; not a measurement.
{"formula": "Li2MnCl5", "space_group": "Cm", "property": "effective masses", "method": {"name": "r²SCAN+U without spin–orbit coupling or phonons, as the bare bands' conductivity masses, averaged over each edge's carriers at 300 K", "program": "The DFT code and BoltzTraP2 26.3.1"}, "notes": ["A carrier's mass is the harmonic mean over directions.", "The distance to the next band is the least at one k-point, among the states within 0.1 eV of the edge.", "The moments are held in their order, which a real crystal may have lost at 300 K. Another order, even of nearly the same energy, can halve or double a heavy mass.", "Values are capped at 50 mₑ. A heavier mass is only rough, and the interpolation's noise can make it far too light.", "These masses can depend strongly on the U, and with the same U two codes differed by a quarter in one of our tests. Real carriers in such a crystal may hop as small polarons, which are left out.", "The remaining notes are on the crystal's structure and ground state.", "In our tests on five chlorides and bromides, the gap in r²SCAN with a U was up to 1.5 eV too narrow.", "r²SCAN+U can choose the wrong magnetic order, or give one to a crystal that really has none."], "caution": "Some of these results are doubtful; see the notes after them.", "structure": {"cell": {"a": 9.877, "b": 8.153, "c": 5.766, "beta": 126.32}, "sites": [["Li", "4b", 0, 0.211, 0], ["Mn", "2a", 0.2028, 0, 0.811], ["Cl", "2a", 0.1703, 0, 0.3502], ["Cl", "2a", 0.4914, 0, 0.1092], ["Cl", "2a", 0.9226, 0, 0.6204], ["Cl", "4b", 0.2083, 0.2776, 0.8702]], "relaxed_in": "r²SCAN+U (U = 1.7 eV on Mn)", "starting_structure": "a calculated one from the Alexandria database"}, "values": {"electron_mass_mₑ": 1.6, "electron_masses_by_direction_mₑ": {"along b": 0.71, "at 2° from a": 2.2, "at 2° from the normal to the ab plane": "over 50"}, "electron_density_of_states_mass_mₑ": 2.6, "effective_density_of_conduction_states_at_300_K_per_cm3": 1e+20, "distance_to_the_next_conduction_band_of_its_spin_eV": 2.51, "hole_mass_mₑ": 4.8, "hole_masses_by_direction_mₑ": {"at 7° from the normal to the ab plane": 2.3, "at 7° from a": 10, "along b": 12}, "hole_density_of_states_mass_mₑ": 8.5, "effective_density_of_valence_states_at_300_K_per_cm3": 6.2e+20, "distance_to_the_next_valence_band_of_its_spin_eV": 0.19}, "ground_state": {"method": "r²SCAN+U", "program": "dft", "energy_above_hull_meV_per_atom": 37, "magnetic_order": "antiferromagnetic"}, "notes_on_the_results": {"notes": ["Electrons: 0.71 mₑ along b, 2.24 at 2° from a and 75 at 2° from the normal to the ab plane, with a harmonic mean of 1.60. Their density-of-states mass, with all bands and valleys, is 2.57 mₑ. At the edge's own wavevector, the next band of its spin lies 2.64 eV higher. Among the states within 0.1 eV of the edge, that vertical distance falls to about 2.51 eV.", "The gap of these bands, 1.34 eV, is well under HSE06's, 2.42, but HSE06 can overstate the gaps of such compounds, so either may be the nearer.", "The magnetic cell is twice as large as the crystal's primitive cell. That folds the bands, so the next band can be the same one, brought from another wavevector."], "on_the_method": {"known_error": "We have no test on magnets or on bands as narrow as its holes', whose masses depend strongly on the functional and the U, and whose real carriers often hop as small polarons."}}, "run_times": {"this_property": ["r²SCAN+U single point with band energies, 5 runs (16 atoms, 128 k-points, spin-polarised): from 18 s (bands at 44 k-points) to 3.3 min (bands at 320 k-points) on 16 vCPUs, summing to 9.3 min.", "BoltzTraP2, band interpolation and Boltzmann transport (16 atoms, 12 bands, 547 irreducible k-points): 6 s on 4 vCPUs (Intel Xeon).", "Together these used 2.5 vCPU-hours."]}}